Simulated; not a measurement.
{"formula": "InBr3", "space_group": "R-3", "property": "doping limits", "method": {"name": "r²SCAN+rVV10 supercells of the charged native defects, at one k-point, corrected for their size, and set against HSE06's band edges", "program": "VASP 6.6.1, with our DFT code for the band edges and the permittivity, and pydefect 0.10.1 for the correction", "known_error": "Where two crystals' limits differed by 0.75 eV or more, the one with the lower value had reached the higher measured carrier density in 26 of 26 p-type pairs, mostly against three oxides, and 36 of 47 n-type ones, and in wide gaps the limits can be too hopeful by 0.7 eV or more."}, "notes": ["The limits are from vacancies of In and Br; interstitial In and Br; the antisites Br on In and In on Br. Net charges are in brackets, with any spin. With its electrons paired, each is taken at its usual charges, or, if it has none, at growing charges of both signs, up to one that is too great for it, and beyond 4 only as far as its ions' full charges lead. Unpaired electrons are tried where one of those states has a level for them. A listed state needn't be the defect's stable one anywhere in the gap, and at a high charge may include carriers that the host traps beside it. The supercell has 48 atoms, and its images lie 12.0 Å apart. There, at one mean-value k-point, away from Γ, VASP relaxed 46 defect structures with PBEsol, and then, with r²SCAN+rVV10, each defect's best at each charge that it held. A relaxation stops, often at its first step in the second functional, once it is predicted to gain under 4 meV more in the first or 8 meV in the second, and that gain is counted. One that runs out of steps may have up to 50 meV left. The size correction (after Kumagai and Oba) uses a static permittivity of 4.3 to 8.5 by axis.", "A limit is the Fermi level at which the first of these native defects costs nothing, and says nothing of whether a dopant dissolves or is shallow. The growth may be as rich in Br as the element is at 0 K, and isn't limited by the hot gas.", "The remaining notes are on the crystal's structure and ground state.", "The gap of a halide in r²SCAN+rVV10 is typically 25 to 35% too narrow, by our tests."], "caution": "Some of these results are doubtful; see the notes after them.", "values": {"host_band_gap_eV": 3.81, "p_type_limit_above_valence_band_eV": 0.43, "n_type_limit_below_conduction_band_eV": -0.2, "growth_for_these_limits": "the best for each doping", "are_only_lower_bounds": true}, "structure": {"cell": {"a": 6.721, "c": 18.9}, "sites": [["In", "6c", 0, 0, 0.1662], ["Br", "18f", 0.0011, 0.3467, 0.418]], "relaxed_in": "r²SCAN+rVV10", "starting_structure": "a calculated one from the Open Quantum Materials Database"}, "ground_state": {"method": "r²SCAN+rVV10", "program": "our DFT code", "energy_above_hull_meV_per_atom": 0, "magnetic_order": "none"}, "notes_on_the_results": {"notes": ["Aligned by the mean electrostatic potential, HSE06's valence-band top lies 0.45 eV below r²SCAN+rVV10's, and its conduction-band bottom 0.19 eV above r²SCAN+rVV10's, whose gap is 3.17 eV with the supercell's settings. The chemical potentials are bounded by the crystal's competing phases, calculated in our DFT code with r²SCAN+rVV10 at 0 K. Any lower form of its own formula is ignored.", "p-type limit: 0.43 eV, counted from the valence-band top into the gap. With the Fermi level there, interstitial In (3+) costs nothing. This is in the growth that favours p-type doping most, with chemical potentials, counted from the elements at 0 K, of −4.03 eV for In and 0.00 eV for Br, in equilibrium with elemental Br.", "In that growth, with the Fermi level at the valence-band top, the formation energies, in the order in which the donors would pin it, are −1.30 eV for interstitial In (3+), −0.23 eV for the Br vacancy (+), −0.23 eV for interstitial Br (+), −0.28 eV for interstitial Br (2+, spin 1/2), 0.00 eV for In on Br (4+), 0.45 eV for interstitial In (2+, spin 1/2), 0.99 eV for In on Br (3+, spin 1/2), 0.81 eV for Br on In (2+), 1.50 eV for In on Br (2+), 0.87 eV for Br on In (+, spin 1/2), 2.29 eV for interstitial In (+) and 3.84 eV for In on Br (+, spin 1/2). Interstitial In (3+) has 6 Br at 2.72 Å.", "n-type limit: −0.20 eV, counted from the conduction-band bottom into the gap, and so inside the band. Only with the Fermi level there would the Br vacancy (2−, spin 1/2) and the In vacancy (3−) cost nothing. In a gap this wide, the error in that edge leaves it open whether n-type doping is hindered. This is in the growth that favours n-type doping most, with chemical potentials, counted from the elements at 0 K, of −0.24 eV for In and −1.26 eV for Br.", "In that growth, with the Fermi level at the conduction-band bottom, the formation energies, in the order in which the acceptors would pin it, are 0.40 eV for the Br vacancy (2−, spin 1/2), 0.60 eV for the In vacancy (3−), 0.22 eV for the Br vacancy (−), 0.65 eV for In on Br (2−), 1.36 eV for In on Br (4−), 2.87 eV for Br on In (4−), 0.83 eV for In on Br (−, spin 1/2), 2.12 eV for the In vacancy (2−, spin 1/2), 2.16 eV for interstitial Br (2−, spin 1/2), 3.30 eV for Br on In (3−, spin 1/2), 2.96 eV for Br on In (2−), 1.87 eV for interstitial Br (−) and 4.71 eV for Br on In (−, spin 1/2). Where a defect costs more at a greater charge, by these energies it never takes that charge with the Fermi level in the gap. Around the Br vacancy (2−, spin 1/2), its 2 nearest In (at first 2.69 Å away) move about 0.35 Å inwards.", "HSE06 often falls short in a gap this wide. DD-RSH-CAM, a hybrid whose exact exchange follows the crystal's screening in r²SCAN, puts the band edges 5.1 eV apart, by our DFT code and without spin–orbit coupling. With its edges in place of HSE06's, the same defects would give a p-type limit of 1.17 eV and an n-type limit of 0.35 eV. In our tests on four oxides and nitrides, published n-type limits lay within about 0.2 eV of DD-RSH-CAM's, and three p-type ones between the two hybrids'.", "Br on In (4+) and Br on In (3+) are left out, since each doesn't hold that charge here, and takes electrons from the valence band or from distant atoms. In on Br (3−) is left out, since it doesn't hold that charge here, and gives electrons to the conduction band or to distant atoms. Whether a defect holds a charge was tested only in PBEsol or r²SCAN, so a state that is left out might be held with the Fermi level between r²SCAN's band edge and HSE06's. Both limits lie beyond r²SCAN's own band edges, so such a state could pin the Fermi level sooner.", "A self-trapped hole in the perfect crystal, which isn't counted here, costs nothing with the Fermi level 0.57 eV above the valence-band top, so by this method it pins the Fermi level there first.", "A self-trapped electron in the perfect crystal, which isn't counted here, costs nothing with the Fermi level 0.37 eV below the conduction-band bottom, so by this method it pins the Fermi level there first."]}, "run_times": {"this_property": ["Our DFT code, r²SCAN single point, 2 runs (8 atoms): 6 s (50 k-points) and 9 s (196 k-points) on 4 vCPUs (Intel Xeon).", "Our DFT code, r²SCAN single point with band energies, 4 runs (8 atoms): from 6 s (50 k-points, bands at 18 k-points) to 8 s (50 k-points, bands at 41 k-points) on 4 vCPUs (Intel Xeon), summing to 27 s.", "Our DFT code, HSE06 single point with band energies (8 atoms, 25 k-points, bands at 5 k-points): 52 s on 16 vCPUs (Intel Xeon).", "Our DFT code, r²SCAN DFPT Γ-point phonons, permittivity and Born charges with their ground state (8 atoms, 50 k-points, further k-points of its own for the field's response): 34 s on 16 vCPUs (Intel Xeon).", "pydefect, finite-size charge corrections, 71 runs: 1 to 4 s each on 4 vCPUs, summing to 2.8 min.", "Our DFT code, r²SCAN DFPT permittivity and Born charges with their ground state (8 atoms, 50 k-points, further k-points of its own for the field's response): 15 s on 16 vCPUs (Intel Xeon).", "Our DFT code, RPA@r²SCAN dielectric matrix at one q-point with its ground state (8 atoms, 4 k-points, 1,028 empty bands, 150 eV screening cutoff): 24 s on 16 vCPUs (Intel Xeon).", "Our DFT code, DD-RSH-CAM single point (8 atoms, 25 k-points): 22 s on 16 vCPUs (Intel Xeon).", "Our DFT code, DD-RSH-CAM's screened stand-in single point with band energies (8 atoms, 25 k-points, bands at 5 k-points): 59 s on 16 vCPUs (Intel Xeon).", "Its runs, timed or not, include those on the perfect crystal, and any on an element, but not those behind its hull of competing phases."]}}